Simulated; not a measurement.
{"material": "amorphous Si₄O₅N₂", "defect": "interstitial N", "method": "These results are calculated by density functional theory, in the hybrid HSE06 unless a key names another functional. The film is modelled by 6 periodic cells, with no surface, which were chosen from 32 for a low energy, a wide gap and few dangling bonds. First learned NEP potentials quenched them from the melt at about 4 K/ps and a chosen density, with springs against gas molecules, and the learned PET-MAD-S 1.6 annealed those. r²SCAN then aged each by keeping whichever of over 100 local disturbances lowered it, and r²SCAN+rVV10 relaxed it to zero stress. Plain r²SCAN then relaxed its atoms once more. Each site is a random hollow of a cell. The film only relaxes about the defect, and isn't melted or annealed with it. The search can move the defect by a bond or more, and to another place at each charge. Our plane-wave PAW DFT code relaxed each charge at fixed volume and spin, first in r²SCAN (500 eV) from distorted starts and from the neighbouring charges' structures, and then in HSE06 (450 eV) from the best of those, at the k-point (¼, ¼, ¼), with Γ too for the band edges. Spin–orbit coupling and zero-point motion are left out. Charged cells have Kumagai and Oba's correction, and vertical levels that of Gake et al., both in our own code, with the film's dielectric constants from perturbation theory in r²SCAN, at Γ in one to three of its cells.", "known_error": "In our tests, mostly on vacancies, H and main-group guests in oxides and nitrides, a site's thermodynamic level in HSE06 moved by 0.05 eV in VASP at the same structures (root mean square), by 0.2 in a cell four times as large, and by 0.2 with 60% more starts, which moved a mean of six sites by 0.1. Most hardly moved, and a few by 1 eV or more. Those starts moved HSE06's vertical levels by 0.4 eV, and formation energies in both HSE06 and r²SCAN by 0.2, apart from two sites in Si₃N₄. Where we compared them, HSE06's gaps of such cells lay from about 1.5 eV under measured ones (SiO₂ and AlN) to about 1 over (Nb₂O₅), so whether a level near an edge is in a real film's gap isn't settled.", "check_against_measurements": "We found no measured level of an identified defect in an amorphous nitride. In HSE06, eleven vertical levels in amorphous oxides were 0.9 eV from measured absorption, photoemission and detrapping energies (root mean square), which misses our bar of 0.6, though an absorption also has the attraction that these leave out. The error in a change was 1.2 eV, against 2.1 for predicting none. HSE06's thermodynamic levels in two silicate glasses failed against redox potentials in melts: under 80% of pairs were in order, and changes were worse than predicting none. A melt compensates each charge and these cells don't, and the errors follow the defect's charge, by about 1 eV for each unit.", "warnings": ["Some of these results are doubtful; see the notes after them."], "definitions": "A level is the Fermi level at which two relaxed charges are equal in energy, whatever barrier lies between them. A vertical level keeps the atoms of its first charge, and has no attraction between electron and hole. Each method's edges are its own highest filled and lowest empty levels of the same cell with nothing added. They can be tail states, and they and the film's own traps can lie on the miscoordinated atoms that a fast quench leaves. U is the level at which a charge gains an electron less that at which it loses one. It is given only at sites where every carrier is on or beside the defect, so its mean needn't be the difference of the mean levels. A carrier counts as spread if under about half of it lies in a sphere of 15 atoms' volume. So small a cell can't hold a shallow, hydrogen-like state. A state with no unpaired electron is spin-restricted. Each method has its own state of each charge, which is the lowest that it found, except that one with a spread carrier has to be 0.7 eV lower to count, and one with a carrier trapped elsewhere 0.5 eV. Charges that weren't tried can be lower, as the film itself can trap further carriers. A bond is any contact within 0.45 Å of the covalent radii's sum that no third atom bridges at over 80°. Formation energies have the Fermi level at the method's own valence edge, and exchange atoms with N₂ molecules. They leave out what the glass itself gained, where undoing the defect shows a gain.", "charges_tried": ["+1", "0", "−1", "−2"], "charges_left_out_as_too_large_for_the_cell": ["−3"], "sites": 6, "levels": [{"charges": "+1/0", "above_valence_edge_in_hse06_ev": {"mean": 1.27, "standard_deviation": 0.48, "sites": 6}, "below_conduction_edge_in_hse06_ev": {"mean": 4.18, "standard_deviation": 0.23, "sites": 6}, "above_valence_edge_by_site_in_hse06_ev": [1.88, 0.86, 1.15, 1.43, 0.64, 1.68], "above_valence_edge_in_r2scan_ev": {"mean": 0.55, "standard_deviation": 0.48, "sites": 6}}, {"charges": "0/−1", "above_valence_edge_in_hse06_ev": {"mean": 2.92, "standard_deviation": 0.76, "sites": 6}, "below_conduction_edge_in_hse06_ev": {"mean": 2.53, "standard_deviation": 0.43, "sites": 6}, "above_valence_edge_by_site_in_hse06_ev": [3.79, 3.05, 2.03, 3.32, 1.94, 3.39], "above_valence_edge_in_r2scan_ev": {"mean": 2.23, "standard_deviation": 0.8, "sites": 6}}, {"charges": "−1/−2", "above_valence_edge_in_hse06_ev": {"mean": 3.74, "standard_deviation": 0.84, "sites": 6}, "below_conduction_edge_in_hse06_ev": {"mean": 1.71, "standard_deviation": 0.57, "sites": 6}, "above_valence_edge_by_site_in_hse06_ev": [4.59, 3.78, 2.61, 4.76, 3.04, 3.69], "above_valence_edge_in_r2scan_ev": {"mean": 2.79, "standard_deviation": 0.83, "sites": 6}}], "vertical_levels": [{"from_charge": "+1", "to_charge": "0", "above_valence_edge_in_hse06_ev": {"mean": 2.95, "standard_deviation": 0.39, "sites": 6}, "below_conduction_edge_in_hse06_ev": {"mean": 2.5, "standard_deviation": 0.28, "sites": 6}, "above_valence_edge_by_site_in_hse06_ev": [3.5, 2.44, 3.02, 2.97, 2.59, 3.18]}, {"from_charge": "0", "to_charge": "+1", "above_valence_edge_in_hse06_ev": {"mean": -0.25, "standard_deviation": 0.51, "sites": 5}, "below_conduction_edge_in_hse06_ev": {"mean": 5.78, "standard_deviation": 0.19, "sites": 5}, "above_valence_edge_by_site_in_hse06_ev": [0.22, -0.53, -1.02, -0.03, null, 0.09], "notes_on_hse06": ["At 3 of the 6 sites it lies within the valence band.", "At 1 of the 6 sites there is no value, as a carrier lay away from the defect, the orbital nearest the gap wasn't the defect's, the changed state wasn't found on it, or a calculation failed. The mean leaves such sites out."]}, {"from_charge": "0", "to_charge": "−1", "above_valence_edge_in_hse06_ev": {"mean": 4.58, "standard_deviation": 0.64, "sites": 6}, "below_conduction_edge_in_hse06_ev": {"mean": 0.88, "standard_deviation": 0.35, "sites": 6}, "above_valence_edge_by_site_in_hse06_ev": [5.35, 4.59, 3.51, 4.72, 4.24, 5.04]}, {"from_charge": "−1", "to_charge": "0", "above_valence_edge_in_hse06_ev": {"mean": 1.31, "standard_deviation": 0.58, "sites": 4}, "below_conduction_edge_in_hse06_ev": {"mean": 4.11, "standard_deviation": 0.4, "sites": 4}, "above_valence_edge_by_site_in_hse06_ev": [null, 1.43, 0.54, 1.95, null, 1.32], "notes_on_hse06": ["At 2 of the 6 sites there is no value, as a carrier lay away from the defect, the orbital nearest the gap wasn't the defect's, the changed state wasn't found on it, or a calculation failed. The mean leaves such sites out."]}, {"from_charge": "−2", "to_charge": "−1", "above_valence_edge_in_hse06_ev": {"mean": 1.26, "sites": 1}, "below_conduction_edge_in_hse06_ev": {"mean": 4.07, "sites": 1}, "above_valence_edge_by_site_in_hse06_ev": [null, 1.26, null, null, null, null], "notes_on_hse06": ["At 5 of the 6 sites there is no value, as a carrier lay away from the defect, the orbital nearest the gap wasn't the defect's, the changed state wasn't found on it, or a calculation failed. The mean leaves such sites out."]}], "u_by_charge_in_hse06_ev": {"0": {"mean": 1.65, "standard_deviation": 0.48, "sites": 6}, "−1": {"mean": 0.82, "standard_deviation": 0.4, "sites": 6}}, "states_in_hse06": [{"charge": "+1", "sites_by_where_its_carriers_lie": {"on or beside the defect": 6}, "sites_where_it_is_the_lowest_of_the_charges_tried_somewhere_in_the_gap": 6, "sites_by_unpaired_electrons": {"0": 6}, "sites_with_a_new_bond_between_anions": {"N–N": 6}, "formation_energy_in_hse06_ev": {"mean": 1.37, "standard_deviation": 0.53, "sites": 6}, "formation_energy_in_r2scan_ev": {"mean": 1.97, "standard_deviation": 0.53, "sites": 6}}, {"charge": "0", "sites_by_where_its_carriers_lie": {"on or beside the defect": 6}, "sites_where_it_is_the_lowest_of_the_charges_tried_somewhere_in_the_gap": 6, "sites_by_unpaired_electrons": {"1": 6}, "sites_by_element_with_most_spin": {"N": 6}, "sites_with_a_new_bond_between_anions": {"N–N": 6}, "formation_energy_in_hse06_ev": {"mean": 2.64, "standard_deviation": 0.46, "sites": 6}, "formation_energy_in_r2scan_ev": {"mean": 2.52, "standard_deviation": 0.46, "sites": 6}}, {"charge": "−1", "sites_by_where_its_carriers_lie": {"on or beside the defect": 6}, "sites_where_it_is_the_lowest_of_the_charges_tried_somewhere_in_the_gap": 6, "sites_by_unpaired_electrons": {"0": 6}, "sites_with_a_new_bond_between_anions": {"N–N": 5, "N–O": 1}, "formation_energy_in_hse06_ev": {"mean": 5.56, "standard_deviation": 0.99, "sites": 6}, "formation_energy_in_r2scan_ev": {"mean": 4.74, "standard_deviation": 1.04, "sites": 6}}, {"charge": "−2", "sites_by_where_its_carriers_lie": {"on or beside the defect": 6}, "sites_where_it_is_the_lowest_of_the_charges_tried_somewhere_in_the_gap": 6, "sites_by_unpaired_electrons": {"1": 6}, "sites_by_element_with_most_spin": {"N": 4, "O": 2}, "formation_energy_in_hse06_ev": {"mean": 9.31, "standard_deviation": 1.79, "sites": 6}, "formation_energy_in_r2scan_ev": {"mean": 7.53, "standard_deviation": 1.81, "sites": 6}}], "film": {"cells": 6, "atoms_in_a_cell": {"N": 20, "O": 50, "Si": 40}, "atoms_of_all_its_cells_by_number_of_bonds_in_r2scan": {"N": {"2": 3, "3": 117}, "O": {"2": 298, "3": 2}, "Si": {"3": 1, "4": 239}}, "density_in_r2scan_rvv10_g_per_cm3": 2.5, "static_dielectric_constant_in_r2scan": 4.69, "electronic_dielectric_constant_in_r2scan": 2.55, "gap_in_hse06_ev": 5.45, "gap_in_r2scan_ev": 4.48, "cells_found_to_trap_one_hole_stably_with_nothing_added_in_hse06": "6 of 6", "level_of_that_hole_above_valence_edge_in_hse06_ev": {"mean": 0.21, "standard_deviation": 0.18, "sites": 6}, "cells_found_to_trap_one_electron_stably_with_nothing_added_in_hse06": "6 of 6", "level_of_that_electron_above_valence_edge_in_hse06_ev": {"mean": 4.62, "standard_deviation": 0.86, "sites": 6}}, "notes_on_the_results": {"warnings": ["HSE06 often shares a hole between two O in silica, as at five of our six sites of Al there, where spin resonance finds it on one."]}, "run_times": ["a batch of r²SCAN relaxations in our DFT code, 159 runs (110 to 111 atoms): 12 to 1,766 s each on 16 vCPUs (AMD EPYC, Intel Xeon).", "a batch of r²SCAN single points in our DFT code, 6 runs (110 atoms): 8 to 16 s each on 16 vCPUs (AMD EPYC).", "a batch of HSE06 relaxations in our DFT code, 47 runs (2 to 111 atoms): 13 to 652 s each on 16 vCPUs (AMD EPYC).", "a batch of HSE06 single points in our DFT code, 12 runs (110 to 111 atoms): 26 to 1,423 s each on 16 vCPUs (AMD EPYC)."]}